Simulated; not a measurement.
{"material": "amorphous Ge₃₆As₂₀Se₂₅Te₁₉", "family": "selector and phase-change alloys", "design": {"base": "Ge", "second": "As", "second_percent": 20, "third": "Se", "third_percent": 25, "fourth": "Te", "fourth_percent": 19}, "nominal_atomic_percent": {"As": 20.0, "Ge": 36.0, "Se": 25.0, "Te": 19.0}, "method": "One cell of this glass, which learned potentials quenched from the melt and DFT then relaxed. One cell's values scatter about the glass's. The melts were cooled under a load, which was chosen to bring six trial glasses near their measured densities. So fast a quench leaves more disorder than a real glass has, and the composition may really crystallise or unmix. VASP then calculated the cells in r²SCAN+rVV10 at one k-point, without spin. A cell counts as relaxed if no force is over 0.15 eV/Å. A learned potential proposes how the ions follow a strain or a field, and directions in which it slides are pinned. That can leave one cell's modulus a fifth too high. The moduli are Voigt's averages, an upper bound. Neighbours are counted within 0.4 Å of the sum of their covalent radii but not across four-membered rings, and their means are over the atoms. The mean bond length averages each kind of bond's median. The formation energy is from the elements' crystals and molecules, whose runs had their own cutoff and k-meshes, with no correction. The electrons' responses are plain r²SCAN's. The spectrum is of independent electrons on a finer mesh, with the empty bands raised by HSE06's shift. Tauc's line is fitted where α is 100,000 to 400,000 per cm. The index is at 1550 nm, from that spectrum alone. The index leaves out the defects' absorption, below the Tauc gap or under 0.25 eV in r²SCAN. A nearly gapless cell's index can be a fifth from the others'.", "check_against_measurements": {"summary": "Against measurements on chalcogenide films and glasses, this method's mean error, and its root-mean-square error in a change, were: density 3% low and 4% (32 cases, and 1 with no value); Young's modulus 14% low and 20% (32 cases); index 7% high and 11% (18 cases); dielectric constant κ 4% high and 24% (8 cases, and 2 with no value); Tauc gap 22% low and 29% (27 cases). Over amorphous materials of all sorts, they were 1% high and 2% for 50 bond lengths, and 1% high and 13% for 53 coordination numbers. Between like materials the Tauc gap did no better than predicting no change. There were too few cases to judge dielectric constant κ. No formation energy or thermal conductivity was compared.", "properties": {"density": {"bar": "met", "least_change_taken_as_resolved": "10%"}, "Young's modulus": {"bar": "missed, with an error in a change of 20%, against a bar of 13% and 44% for predicting no change", "least_change_taken_as_resolved": "22%"}, "refractive index": {"bar": "missed, with an error in a change of 11%, against a bar of 3.5% and 22% for predicting no change", "least_change_taken_as_resolved": "13%"}, "mean bond length": {"bar": "missed, with an error in a change of 2.7% among films, against a bar of 2% and 22% for predicting no change", "least_change_taken_as_resolved": "4%"}, "mean coordination number": {"bar": "missed, with an error in a change of 13% (15% among films), against a bar of 10% and 69% for predicting no change", "least_change_taken_as_resolved": "17%"}}, "failed": {"Tauc gap, between like materials": "an error in a change of 29%, against a bar of 9% and 24% for predicting no change"}}, "atoms_in_the_cell": {"As": 20, "Ge": 36, "Se": 25, "Te": 19}, "density_g_per_cm3": 4.953, "youngs_modulus_gpa": 30.129, "mean_coordination": 2.94, "mean_bond_length_angstrom": 2.513, "formation_energy_ev_per_atom": -0.027, "static_dielectric_constant": 21.396, "refractive_index": 4.095, "tauc_gap_ev": 0.475, "bulk_modulus_gpa": 21.635, "shear_modulus_gpa": 11.882, "electronic_dielectric_constant": 15.453, "hse06_gap_between_levels_at_gamma_ev": 0.882, "failures": [], "structure_from_the_learned_potential": {"cubic_cell_side_angstrom": 14.202, "positions_angstrom": {"As": [[11.172, 8.722, 1.628], [8.262, 6.954, 6.88], [0.863, 7.103, 5.243], [1.183, 4.8, 14.003], [2.247, 2.53, 13.762], [8.93, 7.025, 4.456], [0.315, 7.018, 9.64], [0.328, 6.717, 2.831], [0.134, 2.519, 3.146], [3.514, 8.266, 9.514], [3.42, 0.212, 2.192], [4.783, 9.018, 5.197], [1.027, 1.462, 11.842], [13.587, 3.327, 11.772], [8.442, 7.25, 0.05], [5.796, 9.274, 9.302], [13.349, 9.544, 2.452], [6.758, 10.621, 13.889], [0.401, 12.641, 4.467], [6.807, 4.048, 4.292]], "Ge": [[10.882, 13.698, 9.152], [12.372, 2.07, 9.995], [4.349, 1.155, 0.117], [12.496, 0.898, 13.378], [13.14, 8.016, 11.49], [2.926, 6.635, 13.722], [3.657, 2.204, 3.631], [0.726, 4.718, 10.221], [1.358, 4.546, 2.271], [10.408, 14.137, 12.403], [6.839, 4.949, 6.593], [1.716, 10.699, 12.616], [5.799, 11.293, 5.322], [4.481, 6.016, 9.534], [12.473, 6.406, 8.444], [6.468, 8.61, 7.033], [6.435, 6.89, 12.813], [0.588, 9.292, 0.346], [12.982, 8.511, 5.341], [9.162, 1.432, 2.013], [13.042, 12.028, 2.681], [7.338, 10.037, 2.144], [2.236, 9.192, 5.189], [9.311, 2.396, 6.754], [10.999, 13.577, 5.54], [5.371, 0.382, 10.906], [4.991, 11.624, 8.925], [11.343, 6.682, 4.849], [13.672, 10.875, 5.917], [11.666, 2.507, 7.556], [2.511, 2.325, 9.986], [6.739, 1.761, 13.874], [1.268, 1.12, 1.411], [10.75, 7.242, 11.319], [8.78, 9.439, 13.162], [2.976, 8.541, 11.978]], "Se": [[10.224, 12.242, 11.006], [13.29, 14.112, 9.8], [3.981, 13.68, 12.659], [10.864, 12.904, 3.226], [9.161, 8.947, 10.845], [12.635, 1.089, 5.883], [7.655, 3.324, 8.155], [7.779, 10.538, 6.409], [11.756, 8.453, 7.572], [3.114, 4.57, 11.03], [1.694, 2.064, 4.942], [4.275, 1.243, 8.943], [6.512, 2.346, 11.584], [5.037, 5.567, 14.174], [10.015, 5.879, 13.148], [5.419, 9.088, 12.488], [2.61, 8.24, 1.305], [10.089, 1.807, 10.852], [4.576, 12.682, 6.741], [10.697, 5.49, 9.706], [6.745, 12.87, 10.041], [1.148, 3.315, 8.304], [13.613, 7.287, 13.709], [3.704, 4.434, 2.795], [7.751, 3.346, 1.011]], "Te": [[6.371, 12.306, 3.048], [4.303, 5.269, 7.063], [10.762, 10.769, 14.199], [2.718, 11.885, 10.061], [11.471, 2.423, 0.994], [9.396, 3.594, 4.413], [5.791, 1.741, 4.989], [8.297, 13.838, 14.067], [8.592, 14.153, 6.281], [12.11, 5.601, 2.642], [13.689, 10.495, 11.117], [11.493, 11.604, 7.157], [14.057, 13.228, 0.485], [9.815, 9.489, 3.853], [2.21, 11.1, 3.343], [12.692, 4.734, 6.421], [5.81, 8.016, 3.049], [6.902, 5.84, 10.453], [1.441, 10.241, 7.458]]}}, "structure_relaxed_by_dft": {"cubic_cell_side_angstrom": 14.184, "positions_angstrom": {"As": [[11.127, 8.74, 1.596], [8.207, 7.087, 6.728], [0.291, 6.931, 5.267], [1.19, 4.673, 14.005], [2.249, 2.419, 13.802], [8.587, 7.211, 4.238], [0.336, 6.988, 9.504], [0.002, 6.574, 2.879], [0.047, 2.363, 3.154], [3.459, 8.651, 9.614], [3.396, 0.148, 2.29], [4.892, 9.467, 5.042], [1.121, 1.414, 11.805], [13.611, 3.241, 11.728], [8.501, 7.321, 0.049], [5.834, 9.374, 9.18], [13.335, 9.484, 2.462], [6.879, 10.831, 13.75], [0.46, 12.484, 4.59], [6.782, 4.143, 4.265]], "Ge": [[10.968, 13.626, 9.034], [12.359, 1.996, 9.949], [4.333, 1.006, 0.157], [12.501, 0.861, 13.34], [13.185, 7.947, 11.403], [2.945, 6.539, 13.723], [3.585, 2.204, 3.664], [0.735, 4.693, 10.168], [1.169, 4.469, 2.316], [10.426, 14.127, 12.297], [6.758, 5.089, 6.545], [1.65, 10.695, 12.948], [6.135, 11.573, 5.314], [4.444, 6.256, 9.584], [12.491, 6.323, 8.297], [6.459, 8.789, 6.856], [6.471, 6.871, 12.856], [0.584, 9.083, 0.424], [12.47, 8.397, 5.279], [9.222, 1.448, 2.077], [13.087, 11.995, 2.771], [7.599, 10.396, 2.059], [2.304, 8.656, 4.987], [9.306, 2.461, 6.902], [10.903, 13.515, 5.571], [5.391, 0.34, 10.937], [5.116, 11.713, 8.849], [10.907, 6.338, 4.804], [13.591, 10.611, 5.859], [11.692, 2.593, 7.566], [2.594, 2.374, 10.016], [6.728, 1.695, 13.945], [1.247, 0.996, 1.442], [10.776, 7.178, 11.231], [8.845, 9.488, 13.047], [3.05, 8.651, 12.141]], "Se": [[10.294, 12.197, 10.955], [13.334, 14.044, 9.754], [3.925, 13.568, 12.612], [10.851, 12.866, 3.246], [9.212, 8.914, 10.737], [12.478, 1.088, 5.83], [7.532, 3.439, 8.135], [7.95, 10.719, 6.66], [11.514, 8.33, 7.596], [3.087, 4.621, 11.013], [1.616, 1.911, 4.953], [4.324, 1.222, 8.979], [6.461, 2.32, 11.68], [5.083, 5.55, 0.072], [9.983, 5.865, 13.074], [5.466, 9.088, 12.612], [2.502, 7.972, 1.451], [10.071, 1.845, 10.827], [4.732, 12.853, 6.727], [10.812, 5.343, 9.678], [6.852, 12.888, 10.069], [1.215, 3.261, 8.283], [13.616, 7.149, 13.604], [3.518, 4.456, 2.899], [7.742, 3.331, 1.053]], "Te": [[6.723, 12.707, 3.066], [4.25, 5.485, 7.08], [10.861, 10.757, 14.097], [2.88, 11.625, 10.084], [11.532, 2.422, 0.957], [9.354, 3.609, 4.502], [5.773, 1.837, 4.987], [8.43, 13.812, 14.13], [8.548, 0.027, 6.402], [11.741, 5.635, 2.442], [13.836, 10.441, 11.187], [11.448, 11.54, 7.192], [13.999, 13.153, 0.454], [9.83, 9.49, 3.897], [2.151, 10.939, 3.343], [13.012, 4.636, 6.36], [5.777, 8.584, 2.785], [6.887, 5.81, 10.483], [1.442, 9.859, 7.227]]}}, "run_times": ["melt and quench on a learned NEP in LAMMPS, and an anneal on PET-MAD-S 1.6, 6 runs (100 atoms): 931 to 1,158 s each on 4 vCPUs (AMD EPYC).", "r²SCAN+rVV10 relaxation in VASP, 6 runs (100 atoms): 405 to 1,024 s each on 16 vCPUs (AMD EPYC, Intel Xeon).", "r²SCAN response to a field in VASP, 4 runs (100 atoms): 1,106 to 2,224 s each on 16 vCPUs (AMD EPYC, Intel Xeon).", "r²SCAN+rVV10 force constants in VASP, 4 runs (100 atoms): 644 to 873 s each on 16 vCPUs (AMD EPYC).", "r²SCAN+rVV10 elastic constants in VASP, 6 runs (100 atoms): 585 to 932 s each on 16 vCPUs (AMD EPYC, Intel Xeon).", "HSE06 levels in VASP, 4 runs (100 atoms): 173 to 251 s each on 16 vCPUs (AMD EPYC).", "r²SCAN optical spectrum in VASP, 4 runs (100 atoms): 419 to 766 s each on 16 vCPUs (AMD EPYC)."]}